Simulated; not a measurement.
{"material": "amorphous Si₀.₇Er₀.₃O₁.₈₅ on 4H-SiC", "family": "amorphous insulators on GaN and silicon carbide", "design": {"channel": "4H-SiC", "host": "Si", "guest": "Er", "share": 0.3, "nitrogen": 0}, "what": "one periodic stack of amorphous Si₀.₇Er₀.₃O₁.₈₅ and 4H-SiC(0001), with two interfaces", "formula": "Er10C120H24O75Si144", "method": "Quenched from the melt with the learned potential PET-MAD, and partly relaxed in r²SCAN (our DFT code) with the channel's inner planes held. The barriers use this stack's line-up, HSE06 edges for the channel, and dielectric-dependent PBE0 edges for the vibrating glass. The channel is two mirrored halves, whose backs are capped with hydrogen and face each other across a gap.", "check_against_measurements": {"summary": "Barriers for holes were compared with 18 photoemission values from three groups, mostly of simple oxides on GaN. A change of insulator within one group's values was 0.63 eV off, against 1.03 eV for predicting no change, but among the metal oxides alone it was hardly better than predicting no change. Barriers for electrons failed the same check (1.6 eV off, no better than no change), and oxynitrides, the interface's own dipole and the other properties are unchecked.", "properties": {"barrier for holes": {"bar": "missed, with an error in a change of 0.63 eV, where 0.5 was allowed and predicting no change gives 1.03", "least_change_taken_as_resolved": "0.65 eV"}}, "failed": {"barrier for electrons": "an error in a change of 1.63 eV, against a bar of 0.50 and 1.60 for predicting no change"}}, "known_limit": "Against 12 measured cases on GaN and SiC, ten of this method's conduction edges were within about 0.8 eV, as often high as low. MgO's was about 3 eV too low, and that of an oxide of Al and Ti 1.5 eV too high. So a change in the barrier for electrons between insulators was no better than predicting none. Where our DFT code holds a lanthanide's 4f shell in the core, it uses pslibrary's PAW files with an added f projector. That projector was set by agreement with VASP, so a repeat in VASP isn't wholly independent.", "caveats": ["The learned potential treated Er as Y. DFT has Er with its 4f shell in the core, so the edges leave out any 4f levels.", "By our own rule, a cell is partly crystallised if its cations' strongest Bragg peak is over half a perfect crystal's. Glassy ones have 0.15 to 0.4 of it, and some lie between.", "The hybrid's gaps of these glasses can miss those of real films by about 2 eV either way. Silica's is 9.9 eV against a measured 8.9 (Afanas'ev and Stesmans, 2000), and MgO's barriers on GaN are 2.3 eV for holes and 0.1 for electrons, against a measured 1.2 and 2.8 (Supardan and colleagues, 2019)."], "against_photoemission": "This very pair wasn't compared. In the check's SiO₂ on 4H-SiC, the insulator's conduction edge over the channel's valence edge is 0.13 eV above one group's measured value, and the barrier for holes is 0.88 eV above one group's measured value. This design may miss by another amount.", "quench_ps": 13.8, "partly_crystallised": false, "strongest_bragg_peak_of_the_cations": 0.211, "barriers_ev": {"electrons": 2.675, "holes": 2.082}, "r2scan_gap_at_one_k_point_ev": 1.461, "largest_force_left_ev_angstrom": 0.055, "structure_from_learned_potential": {"lattice_angstrom": [[9.228, 5.328, 0.0], [-9.228, 5.328, 0.0], [0.0, 0.0, 44.713]], "sites_fractional": [["Si", 0.0026, 0.5028, 0.6168], ["Si", 0.1683, 0.8406, 0.6135], ["Si", 0.9922, 0.999, 0.6101], ["Si", 0.1663, 0.344, 0.6124], ["Si", 0.3324, 0.67, 0.6147], ["Si", 0.3364, 0.1662, 0.6105], ["Si", 0.4967, 0.498, 0.6132], ["Si", 0.6672, 0.8383, 0.6121], ["Si", 0.4965, 0.0051, 0.6124], ["Si", 0.6667, 0.3405, 0.6146], ["Si", 0.8355, 0.6707, 0.6108], ["Si", 0.8328, 0.1636, 0.6148], ["C", 0.1665, 0.6707, 0.6005], ["C", 0.3324, 0.001, 0.5969], ["C", 0.1665, 0.1703, 0.6002], ["C", 0.3351, 0.5057, 0.599], ["C", 0.4988, 0.8368, 0.5998], ["C", 0.5004, 0.3351, 0.5983], ["C", 0.6639, 0.6677, 0.5994], ["C", 0.8298, 0.0011, 0.5969], ["C", 0.6677, 0.1715, 0.6011], ["C", 0.8352, 0.5017, 0.5999], ["C", 0.0022, 0.8375, 0.5979], ["C", 0.9961, 0.3342, 0.5997], ["Si", 0.1664, 0.6671, 0.5576], ["Si", 0.3331, 0.9996, 0.5557], ["Si", 0.1666, 0.1676, 0.5567], ["Si", 0.3337, 0.5014, 0.5567], ["Si", 0.4993, 0.8337, 0.557], ["Si", 0.5006, 0.3338, 0.5563], ["Si", 0.6657, 0.6667, 0.5567], ["Si", 0.8324, 0.0004, 0.5557], ["Si", 0.6673, 0.168, 0.5575], ["Si", 0.834, 0.4995, 0.5572], ["Si", 0.0008, 0.8338, 0.556], ["Si", 0.9988, 0.3336, 0.5573], ["C", 0.1667, 0.5, 0.5426], ["C", 0.3333, 0.8333, 0.5426], ["C", 0.1667, 1.0, 0.5426], ["C", 0.3333, 0.3333, 0.5426], ["C", 0.5, 0.6667, 0.5426], ["C", 0.5, 0.1667, 0.5426], ["C", 0.6667, 0.5, 0.5426], ["C", 0.8333, 0.8333, 0.5426], ["C", 0.6667, 1.0, 0.5426], ["C", 0.8333, 0.3333, 0.5426], ["C", 0.0, 0.6667, 0.5426], ["C", 0.0, 0.1667, 0.5426], ["Si", 0.1667, 0.5, 0.5003], ["Si", 0.3333, 0.8333, 0.5003], ["Si", 0.1667, 1.0, 0.5003], ["Si", 0.3333, 0.3333, 0.5003], ["Si", 0.5, 0.6667, 0.5003], ["Si", 0.5, 0.1667, 0.5003], ["Si", 0.6667, 0.5, 0.5003], ["Si", 0.8333, 0.8333, 0.5003], ["Si", 0.6667, 1.0, 0.5003], ["Si", 0.8333, 0.3333, 0.5003], ["Si", 0.0, 0.6667, 0.5003], ["Si", 0.0, 0.1667, 0.5003], ["C", 0.1667, 0.6667, 0.4862], ["C", 0.3333, 0.0, 0.4862], ["C", 0.1667, 0.1667, 0.4862], ["C", 0.3333, 0.5, 0.4862], ["C", 0.5, 0.8333, 0.4862], ["C", 0.5, 0.3333, 0.4862], ["C", 0.6667, 0.6667, 0.4862], ["C", 0.8333, 0.0, 0.4862], ["C", 0.6667, 0.1667, 0.4862], ["C", 0.8333, 0.5, 0.4862], ["C", 0.0, 0.8333, 0.4862], ["C", 0.0, 0.3333, 0.4862], ["Si", 0.1667, 0.6667, 0.4439], ["Si", 0.3333, 0.0, 0.4439], ["Si", 0.1667, 0.1667, 0.4439], ["Si", 0.3333, 0.5, 0.4439], ["Si", 0.5, 0.8333, 0.4439], ["Si", 0.5, 0.3333, 0.4439], ["Si", 0.6667, 0.6667, 0.4439], ["Si", 0.8333, 0.0, 0.4439], ["Si", 0.6667, 0.1667, 0.4439], ["Si", 0.8333, 0.5, 0.4439], ["Si", 0.0, 0.8333, 0.4439], ["Si", 0.0, 0.3333, 0.4439], ["C", 1.0, 0.5, 0.43], ["C", 0.1667, 0.8333, 0.43], ["C", 0.0, 0.0, 0.43], ["C", 0.1667, 0.3333, 0.43], ["C", 0.3333, 0.6667, 0.43], ["C", 0.3333, 0.1667, 0.43], ["C", 0.5, 0.5, 0.43], ["C", 0.6667, 0.8333, 0.43], ["C", 0.5, 1.0, 0.43], ["C", 0.6667, 0.3333, 0.43], ["C", 0.8333, 0.6667, 0.43], ["C", 0.8333, 0.1667, 0.43], ["Si", 1.0, 0.5, 0.3876], ["Si", 0.1667, 0.8333, 0.3876], ["Si", 0.0, 0.0, 0.3876], ["Si", 0.1667, 0.3333, 0.3876], ["Si", 0.3333, 0.6667, 0.3876], ["Si", 0.3333, 0.1667, 0.3876], ["Si", 0.5, 0.5, 0.3876], ["Si", 0.6667, 0.8333, 0.3876], ["Si", 0.5, 1.0, 0.3876], ["Si", 0.6667, 0.3333, 0.3876], ["Si", 0.8333, 0.6667, 0.3876], ["Si", 0.8333, 0.1667, 0.3876], ["C", 0.1667, 0.6667, 0.3735], ["C", 0.3333, 0.0, 0.3735], ["C", 0.1667, 0.1667, 0.3735], ["C", 0.3333, 0.5, 0.3735], ["C", 0.5, 0.8333, 0.3735], ["C", 0.5, 0.3333, 0.3735], ["C", 0.6667, 0.6667, 0.3735], ["C", 0.8333, 0.0, 0.3735], ["C", 0.6667, 0.1667, 0.3735], ["C", 0.8333, 0.5, 0.3735], ["C", 0.0, 0.8333, 0.3735], ["C", 0.0, 0.3333, 0.3735], ["H", 0.1667, 0.6667, 0.3496], ["H", 0.3333, 0.0, 0.3496], ["H", 0.1667, 0.1667, 0.3496], ["H", 0.3333, 0.5, 0.3496], ["H", 0.5, 0.8333, 0.3496], ["H", 0.5, 0.3333, 0.3496], ["H", 0.6667, 0.6667, 0.3496], ["H", 0.8333, 0.0, 0.3496], ["H", 0.6667, 0.1667, 0.3496], ["H", 0.8333, 0.5, 0.3496], ["H", 0.0, 0.8333, 0.3496], ["H", 0.0, 0.3333, 0.3496], ["Si", 0.9986, 0.5006, 0.001], ["Si", 0.1702, 0.84, 0.9978], ["Si", 0.9978, 0.9975, 0.998], ["Si", 0.1725, 0.3415, 0.0002], ["Si", 0.3347, 0.6684, 0.0079], ["Si", 0.3337, 0.1675, 0.999], ["Si", 0.508, 0.5051, 1.0], ["Si", 0.6655, 0.8277, 0.0004], ["Si", 0.4977, 0.0018, 0.9971], ["Si", 0.6737, 0.3379, 0.9982], ["Si", 0.8328, 0.6674, 0.0016], ["Si", 0.8387, 0.1675, 0.0001], ["C", 0.1671, 0.6685, 0.0133], ["C", 0.3358, 0.002, 0.014], ["C", 0.1646, 0.1685, 0.0125], ["C", 0.3401, 0.5035, 0.0149], ["C", 0.5019, 0.8368, 0.0134], ["C", 0.5042, 0.3359, 0.0126], ["C", 0.6681, 0.6678, 0.016], ["C", 0.832, 0.9975, 0.0134], ["C", 0.6685, 0.1674, 0.012], ["C", 0.8347, 0.5018, 0.015], ["C", 0.0017, 0.8348, 0.0134], ["C", 0.003, 0.3358, 0.0143], ["Si", 0.1662, 0.6674, 0.0568], ["Si", 0.3339, 0.0008, 0.0557], ["Si", 0.1655, 0.1662, 0.0555], ["Si", 0.3347, 0.4999, 0.0574], ["Si", 0.5009, 0.8349, 0.0568], ["Si", 0.5014, 0.3336, 0.0555], ["Si", 0.6671, 0.6668, 0.0572], ["Si", 0.8336, 0.9994, 0.056], ["Si", 0.6663, 0.1669, 0.0553], ["Si", 0.8328, 0.4998, 0.0566], ["Si", 0.0008, 0.8345, 0.0558], ["Si", 0.0, 0.3331, 0.0564], ["C", 0.1667, 0.5, 0.0703], ["C", 0.3333, 0.8333, 0.0703], ["C", 0.1667, 1.0, 0.0703], ["C", 0.3333, 0.3333, 0.0703], ["C", 0.5, 0.6667, 0.0703], ["C", 0.5, 0.1667, 0.0703], ["C", 0.6667, 0.5, 0.0703], ["C", 0.8333, 0.8333, 0.0703], ["C", 0.6667, 1.0, 0.0703], ["C", 0.8333, 0.3333, 0.0703], ["C", 0.0, 0.6667, 0.0703], ["C", 0.0, 0.1667, 0.0703], ["Si", 0.1667, 0.5, 0.1126], ["Si", 0.3333, 0.8333, 0.1126], ["Si", 0.1667, 1.0, 0.1126], ["Si", 0.3333, 0.3333, 0.1126], ["Si", 0.5, 0.6667, 0.1126], ["Si", 0.5, 0.1667, 0.1126], ["Si", 0.6667, 0.5, 0.1126], ["Si", 0.8333, 0.8333, 0.1126], ["Si", 0.6667, 1.0, 0.1126], ["Si", 0.8333, 0.3333, 0.1126], ["Si", 0.0, 0.6667, 0.1126], ["Si", 0.0, 0.1667, 0.1126], ["C", 0.1667, 0.6667, 0.1267], ["C", 0.3333, 0.0, 0.1267], ["C", 0.1667, 0.1667, 0.1267], ["C", 0.3333, 0.5, 0.1267], ["C", 0.5, 0.8333, 0.1267], ["C", 0.5, 0.3333, 0.1267], ["C", 0.6667, 0.6667, 0.1267], ["C", 0.8333, 0.0, 0.1267], ["C", 0.6667, 0.1667, 0.1267], ["C", 0.8333, 0.5, 0.1267], ["C", 0.0, 0.8333, 0.1267], ["C", 0.0, 0.3333, 0.1267], ["Si", 0.1667, 0.6667, 0.1689], ["Si", 0.3333, 0.0, 0.1689], ["Si", 0.1667, 0.1667, 0.1689], ["Si", 0.3333, 0.5, 0.1689], ["Si", 0.5, 0.8333, 0.1689], ["Si", 0.5, 0.3333, 0.1689], ["Si", 0.6667, 0.6667, 0.1689], ["Si", 0.8333, 0.0, 0.1689], ["Si", 0.6667, 0.1667, 0.1689], ["Si", 0.8333, 0.5, 0.1689], ["Si", 0.0, 0.8333, 0.1689], ["Si", 0.0, 0.3333, 0.1689], ["C", 1.0, 0.5, 0.1829], ["C", 0.1667, 0.8333, 0.1829], ["C", 0.0, 0.0, 0.1829], ["C", 0.1667, 0.3333, 0.1829], ["C", 0.3333, 0.6667, 0.1829], ["C", 0.3333, 0.1667, 0.1829], ["C", 0.5, 0.5, 0.1829], ["C", 0.6667, 0.8333, 0.1829], ["C", 0.5, 1.0, 0.1829], ["C", 0.6667, 0.3333, 0.1829], ["C", 0.8333, 0.6667, 0.1829], ["C", 0.8333, 0.1667, 0.1829], ["Si", 1.0, 0.5, 0.2252], ["Si", 0.1667, 0.8333, 0.2252], ["Si", 0.0, 0.0, 0.2252], ["Si", 0.1667, 0.3333, 0.2252], ["Si", 0.3333, 0.6667, 0.2252], ["Si", 0.3333, 0.1667, 0.2252], ["Si", 0.5, 0.5, 0.2252], ["Si", 0.6667, 0.8333, 0.2252], ["Si", 0.5, 1.0, 0.2252], ["Si", 0.6667, 0.3333, 0.2252], ["Si", 0.8333, 0.6667, 0.2252], ["Si", 0.8333, 0.1667, 0.2252], ["C", 0.1667, 0.6667, 0.2393], ["C", 0.3333, 0.0, 0.2393], ["C", 0.1667, 0.1667, 0.2393], ["C", 0.3333, 0.5, 0.2393], ["C", 0.5, 0.8333, 0.2393], ["C", 0.5, 0.3333, 0.2393], ["C", 0.6667, 0.6667, 0.2393], ["C", 0.8333, 0.0, 0.2393], ["C", 0.6667, 0.1667, 0.2393], ["C", 0.8333, 0.5, 0.2393], ["C", 0.0, 0.8333, 0.2393], ["C", 0.0, 0.3333, 0.2393], ["H", 0.1667, 0.6667, 0.2633], ["H", 0.3333, 0.0, 0.2633], ["H", 0.1667, 0.1667, 0.2633], ["H", 0.3333, 0.5, 0.2633], ["H", 0.5, 0.8333, 0.2633], ["H", 0.5, 0.3333, 0.2633], ["H", 0.6667, 0.6667, 0.2633], ["H", 0.8333, 0.0, 0.2633], ["H", 0.6667, 0.1667, 0.2633], ["H", 0.8333, 0.5, 0.2633], ["H", 0.0, 0.8333, 0.2633], ["H", 0.0, 0.3333, 0.2633], ["O", 0.8591, 0.189, 0.7466], ["O", 0.3971, 0.2231, 0.9061], ["O", 0.8364, 0.8523, 0.6894], ["Si", 0.5799, 0.4273, 0.6731], ["O", 0.9632, 0.116, 0.6969], ["O", 0.9687, 0.0768, 0.8226], ["O", 0.3219, 0.1908, 0.7505], ["O", 0.1733, 0.8448, 0.9626], ["O", 0.6785, 0.8596, 0.6491], ["O", 0.8822, 0.951, 0.7476], ["Si", 0.2685, 0.6852, 0.8965], ["Si", 0.8359, 0.7078, 0.681], ["O", 0.6844, 0.5711, 0.6915], ["O", 0.3645, 0.9261, 0.6966], ["Si", 0.4666, 0.3958, 0.8278], ["O", 0.0403, 0.6441, 0.8316], ["Er", 0.3859, 0.0279, 0.7405], ["Si", 0.3249, 0.0035, 0.6688], ["O", 0.3392, 0.1507, 0.6476], ["O", 0.4451, 0.0189, 0.8018], ["O", 0.8755, 0.7996, 0.7935], ["O", 0.8179, 0.4167, 0.7246], ["Er", 0.6019, 0.9275, 0.9251], ["O", 0.0815, 0.273, 0.9182], ["Si", 0.4666, 0.6913, 0.7501], ["Si", 0.3814, 0.0819, 0.8279], ["O", 0.2108, 0.5892, 0.8656], ["O", 0.2148, 0.8047, 0.8959], ["O", 0.9624, 0.6934, 0.6969], ["Si", 0.6743, 0.6547, 0.9458], ["O", 0.9883, 0.4994, 0.9648], ["O", 0.317, 0.741, 0.8167], ["Si", 0.335, 0.2501, 0.7174], ["O", 0.8659, 0.3165, 0.9199], ["O", 0.3571, 0.452, 0.9133], ["Si", 0.8527, 0.0604, 0.7259], ["O", 0.3342, 0.5484, 0.7654], ["O", 0.2086, 0.9708, 0.8331], ["Si", 0.2467, 0.4341, 0.7917], ["O", 0.8472, 0.6854, 0.6462], ["Er", 0.0567, 0.8205, 0.8673], ["O", 0.3714, 0.2235, 0.8167], ["Si", 0.1724, 0.612, 0.8322], ["O", 0.8521, 0.0395, 0.9162], ["Si", 0.9246, 0.9361, 0.9266], ["O", 0.9689, 0.9973, 0.6466], ["Si", 0.9176, 0.2046, 0.9293], ["O", 0.8328, 0.369, 0.7819], ["O", 0.2624, 0.0817, 0.698], ["Si", 0.83, 0.9891, 0.6704], ["O", 0.0564, 0.9513, 0.9069], ["O", 0.4891, 0.125, 0.8551], ["Er", 0.2965, 0.0159, 0.9288], ["O", 0.6225, 0.0974, 0.8987], ["O", 0.8298, 0.6492, 0.8657], ["Si", 0.7578, 0.5268, 0.8906], ["O", 0.7741, 0.7813, 0.9206], ["O", 0.1846, 0.8746, 0.65], ["O", 0.0208, 0.5045, 0.6525], ["O", 0.8295, 0.1315, 0.6507], ["O", 0.8072, 0.658, 0.9654], ["Si", 0.4505, 0.3857, 0.899], ["Er", 0.9151, 0.2329, 0.8107], ["Si", 0.3529, 0.8508, 0.7894], ["O", 0.6208, 0.5202, 0.9124], ["O", 0.3696, 0.4621, 0.8157], ["O", 0.6072, 0.1716, 0.7458], ["O", 0.6236, 0.4672, 0.8137], ["O", 0.2018, 0.3906, 0.9654], ["O", 0.1348, 0.2726, 0.7819], ["O", 0.1733, 0.3608, 0.6486], ["Er", 0.1761, 0.5159, 0.6873], ["O", 0.4929, 0.9876, 0.9609], ["Er", 0.1054, 0.0559, 0.7951], ["O", 0.8647, 0.6591, 0.7497], ["Er", 0.841, 0.572, 0.8036], ["O", 0.4713, 0.0058, 0.6489], ["O", 0.7738, 0.215, 0.8463], ["Si", 0.9423, 0.5893, 0.725], ["O", 0.5265, 0.5279, 0.9636], ["O", 0.6547, 0.3581, 0.6513], ["O", 0.0911, 0.5855, 0.7251], ["O", 0.7057, 0.3558, 0.9617], ["Er", 0.5024, 0.8431, 0.6811], ["Si", 0.6523, 0.1986, 0.8699], ["O", 0.8602, 0.1692, 0.9639], ["O", 0.491, 0.32, 0.7004], ["Si", 0.855, 0.434, 0.9412], ["Si", 0.8077, 0.7794, 0.7604], ["O", 0.4902, 0.4751, 0.6498], ["O", 0.713, 0.9857, 0.7025], ["O", 0.2279, 0.8561, 0.7704], ["O", 0.9785, 0.9827, 0.9613], ["O", 0.4392, 0.7624, 0.901], ["O", 0.6507, 0.7984, 0.9639], ["O", 0.6915, 0.3646, 0.8787], ["O", 0.6316, 0.7129, 0.7556], ["O", 0.1305, 0.4682, 0.8115], ["Si", 0.7728, 0.2887, 0.7495], ["Si", 0.2144, 0.4253, 0.9299], ["O", 0.195, 0.5636, 0.9234], ["O", 0.47, 0.4189, 0.8635], ["O", 0.3385, 0.6714, 0.6515], ["O", 0.8738, 0.5561, 0.9174], ["O", 0.4232, 0.6785, 0.7151], ["Er", 0.1549, 0.1748, 0.6692], ["O", 0.3283, 0.1644, 0.9638], ["O", 0.2501, 0.3305, 0.7065], ["O", 0.462, 0.8323, 0.7654]]}, "structure_after_r2scan": {"lattice_angstrom": [[9.228, 5.328, 0.0], [-9.228, 5.328, 0.0], [0.0, 0.0, 44.713]], "sites_fractional": [["Si", 0.0028, 0.5006, 0.6166], ["Si", 0.1674, 0.838, 0.6133], ["Si", 0.9918, 0.997, 0.6103], ["Si", 0.1654, 0.3396, 0.6128], ["Si", 0.3318, 0.6677, 0.6146], ["Si", 0.3347, 0.164, 0.6108], ["Si", 0.4966, 0.4959, 0.6131], ["Si", 0.6664, 0.8357, 0.6121], ["Si", 0.4959, 0.0029, 0.6124], ["Si", 0.6661, 0.3382, 0.6142], ["Si", 0.8354, 0.6685, 0.611], ["Si", 0.8321, 0.161, 0.6151], ["C", 0.1662, 0.6689, 0.6004], ["C", 0.332, 0.9995, 0.597], ["C", 0.1656, 0.1678, 0.6], ["C", 0.3339, 0.5028, 0.5992], ["C", 0.4984, 0.8349, 0.5998], ["C", 0.4992, 0.3327, 0.5983], ["C", 0.664, 0.6659, 0.5995], ["C", 0.8293, 0.999, 0.597], ["C", 0.6674, 0.1694, 0.6012], ["C", 0.8349, 0.4999, 0.5998], ["C", 0.0012, 0.8355, 0.598], ["C", 0.996, 0.3316, 0.5999], ["Si", 0.1663, 0.6669, 0.5576], ["Si", 0.333, 0.9994, 0.5558], ["Si", 0.1664, 0.1671, 0.5568], ["Si", 0.3335, 0.5008, 0.5569], ["Si", 0.4993, 0.8334, 0.557], ["Si", 0.5002, 0.3332, 0.5564], ["Si", 0.6656, 0.6663, 0.5568], ["Si", 0.8323, 1.0, 0.5559], ["Si", 0.6674, 0.1677, 0.5576], ["Si", 0.8341, 0.4992, 0.5573], ["Si", 0.0008, 0.8336, 0.5562], ["Si", 0.9986, 0.3329, 0.5575], ["C", 0.1667, 0.5, 0.5426], ["C", 0.3333, 0.8333, 0.5426], ["C", 0.1667, 1.0, 0.5426], ["C", 0.3333, 0.3333, 0.5426], ["C", 0.5, 0.6667, 0.5426], ["C", 0.5, 0.1667, 0.5426], ["C", 0.6667, 0.5, 0.5426], ["C", 0.8333, 0.8333, 0.5426], ["C", 0.6667, 1.0, 0.5426], ["C", 0.8333, 0.3333, 0.5426], ["C", 0.0, 0.6667, 0.5426], ["C", 0.0, 0.1667, 0.5426], ["Si", 0.1667, 0.5, 0.5003], ["Si", 0.3333, 0.8333, 0.5003], ["Si", 0.1667, 1.0, 0.5003], ["Si", 0.3333, 0.3333, 0.5003], ["Si", 0.5, 0.6667, 0.5003], ["Si", 0.5, 0.1667, 0.5003], ["Si", 0.6667, 0.5, 0.5003], ["Si", 0.8333, 0.8333, 0.5003], ["Si", 0.6667, 1.0, 0.5003], ["Si", 0.8333, 0.3333, 0.5003], ["Si", 0.0, 0.6667, 0.5003], ["Si", 0.0, 0.1667, 0.5003], ["C", 0.1667, 0.6667, 0.4862], ["C", 0.3333, 0.0, 0.4862], ["C", 0.1667, 0.1667, 0.4862], ["C", 0.3333, 0.5, 0.4862], ["C", 0.5, 0.8333, 0.4862], ["C", 0.5, 0.3333, 0.4862], ["C", 0.6667, 0.6667, 0.4862], ["C", 0.8333, 0.0, 0.4862], ["C", 0.6667, 0.1667, 0.4862], ["C", 0.8333, 0.5, 0.4862], ["C", 0.0, 0.8333, 0.4862], ["C", 0.0, 0.3333, 0.4862], ["Si", 0.1667, 0.6667, 0.4439], ["Si", 0.3333, 0.0, 0.4439], ["Si", 0.1667, 0.1667, 0.4439], ["Si", 0.3333, 0.5, 0.4439], ["Si", 0.5, 0.8333, 0.4439], ["Si", 0.5, 0.3333, 0.4439], ["Si", 0.6667, 0.6667, 0.4439], ["Si", 0.8333, 0.0, 0.4439], ["Si", 0.6667, 0.1667, 0.4439], ["Si", 0.8333, 0.5, 0.4439], ["Si", 0.0, 0.8333, 0.4439], ["Si", 0.0, 0.3333, 0.4439], ["C", 1.0, 0.5, 0.43], ["C", 0.1667, 0.8333, 0.43], ["C", 0.0, 0.0, 0.43], ["C", 0.1667, 0.3333, 0.43], ["C", 0.3333, 0.6667, 0.43], ["C", 0.3333, 0.1667, 0.43], ["C", 0.5, 0.5, 0.43], ["C", 0.6667, 0.8333, 0.43], ["C", 0.5, 1.0, 0.43], ["C", 0.6667, 0.3333, 0.43], ["C", 0.8333, 0.6667, 0.43], ["C", 0.8333, 0.1667, 0.43], ["Si", 1.0, 0.5, 0.3876], ["Si", 0.1667, 0.8333, 0.3876], ["Si", 0.0, 0.0, 0.3876], ["Si", 0.1667, 0.3333, 0.3876], ["Si", 0.3333, 0.6667, 0.3876], ["Si", 0.3333, 0.1667, 0.3876], ["Si", 0.5, 0.5, 0.3876], ["Si", 0.6667, 0.8333, 0.3876], ["Si", 0.5, 1.0, 0.3876], ["Si", 0.6667, 0.3333, 0.3876], ["Si", 0.8333, 0.6667, 0.3876], ["Si", 0.8333, 0.1667, 0.3876], ["C", 0.1667, 0.6667, 0.3735], ["C", 0.3333, 0.0, 0.3735], ["C", 0.1667, 0.1667, 0.3735], ["C", 0.3333, 0.5, 0.3735], ["C", 0.5, 0.8333, 0.3735], ["C", 0.5, 0.3333, 0.3735], ["C", 0.6667, 0.6667, 0.3735], ["C", 0.8333, 0.0, 0.3735], ["C", 0.6667, 0.1667, 0.3735], ["C", 0.8333, 0.5, 0.3735], ["C", 0.0, 0.8333, 0.3735], ["C", 0.0, 0.3333, 0.3735], ["H", 0.1667, 0.6667, 0.3496], ["H", 0.3333, 0.0, 0.3496], ["H", 0.1667, 0.1667, 0.3496], ["H", 0.3333, 0.5, 0.3496], ["H", 0.5, 0.8333, 0.3496], ["H", 0.5, 0.3333, 0.3496], ["H", 0.6667, 0.6667, 0.3496], ["H", 0.8333, 0.0, 0.3496], ["H", 0.6667, 0.1667, 0.3496], ["H", 0.8333, 0.5, 0.3496], ["H", 0.0, 0.8333, 0.3496], ["H", 0.0, 0.3333, 0.3496], ["Si", 0.9965, 0.4974, 0.0], ["Si", 0.1683, 0.8354, 0.9981], ["Si", 0.9959, 0.9937, 0.9976], ["Si", 0.1704, 0.3377, 0.9996], ["Si", 0.333, 0.6656, 0.0074], ["Si", 0.3305, 0.1622, 0.9978], ["Si", 0.5063, 0.5025, 0.9997], ["Si", 0.6656, 0.8295, 0.0021], ["Si", 0.4967, 0.9988, 0.997], ["Si", 0.6717, 0.3347, 0.998], ["Si", 0.8339, 0.6657, 0.0026], ["Si", 0.8372, 0.1648, 0.0002], ["C", 0.1651, 0.6647, 0.0133], ["C", 0.3346, 0.9993, 0.0137], ["C", 0.1633, 0.1655, 0.012], ["C", 0.3383, 0.5007, 0.0145], ["C", 0.4999, 0.8341, 0.0138], ["C", 0.5015, 0.3326, 0.0118], ["C", 0.667, 0.6659, 0.0161], ["C", 0.8327, 0.997, 0.0139], ["C", 0.6676, 0.1651, 0.012], ["C", 0.8335, 0.499, 0.0149], ["C", 0.0015, 0.8334, 0.0138], ["C", 0.0021, 0.3339, 0.0138], ["Si", 0.1658, 0.6665, 0.0567], ["Si", 0.3338, 0.0004, 0.0555], ["Si", 0.165, 0.1654, 0.0551], ["Si", 0.3345, 0.4996, 0.0572], ["Si", 0.5001, 0.8343, 0.057], ["Si", 0.5008, 0.333, 0.0551], ["Si", 0.6668, 0.6662, 0.0572], ["Si", 0.834, 0.9993, 0.0562], ["Si", 0.6661, 0.1665, 0.0552], ["Si", 0.8328, 0.499, 0.0565], ["Si", 0.0009, 0.8345, 0.0559], ["Si", 0.9999, 0.3329, 0.0561], ["C", 0.1667, 0.5, 0.0703], ["C", 0.3333, 0.8333, 0.0703], ["C", 0.1667, 1.0, 0.0703], ["C", 0.3333, 0.3333, 0.0703], ["C", 0.5, 0.6667, 0.0703], ["C", 0.5, 0.1667, 0.0703], ["C", 0.6667, 0.5, 0.0703], ["C", 0.8333, 0.8333, 0.0703], ["C", 0.6667, 1.0, 0.0703], ["C", 0.8333, 0.3333, 0.0703], ["C", 0.0, 0.6667, 0.0703], ["C", 0.0, 0.1667, 0.0703], ["Si", 0.1667, 0.5, 0.1126], ["Si", 0.3333, 0.8333, 0.1126], ["Si", 0.1667, 1.0, 0.1126], ["Si", 0.3333, 0.3333, 0.1126], ["Si", 0.5, 0.6667, 0.1126], ["Si", 0.5, 0.1667, 0.1126], ["Si", 0.6667, 0.5, 0.1126], ["Si", 0.8333, 0.8333, 0.1126], ["Si", 0.6667, 1.0, 0.1126], ["Si", 0.8333, 0.3333, 0.1126], ["Si", 0.0, 0.6667, 0.1126], ["Si", 0.0, 0.1667, 0.1126], ["C", 0.1667, 0.6667, 0.1267], ["C", 0.3333, 0.0, 0.1267], ["C", 0.1667, 0.1667, 0.1267], ["C", 0.3333, 0.5, 0.1267], ["C", 0.5, 0.8333, 0.1267], ["C", 0.5, 0.3333, 0.1267], ["C", 0.6667, 0.6667, 0.1267], ["C", 0.8333, 0.0, 0.1267], ["C", 0.6667, 0.1667, 0.1267], ["C", 0.8333, 0.5, 0.1267], ["C", 0.0, 0.8333, 0.1267], ["C", 0.0, 0.3333, 0.1267], ["Si", 0.1667, 0.6667, 0.1689], ["Si", 0.3333, 0.0, 0.1689], ["Si", 0.1667, 0.1667, 0.1689], ["Si", 0.3333, 0.5, 0.1689], ["Si", 0.5, 0.8333, 0.1689], ["Si", 0.5, 0.3333, 0.1689], ["Si", 0.6667, 0.6667, 0.1689], ["Si", 0.8333, 0.0, 0.1689], ["Si", 0.6667, 0.1667, 0.1689], ["Si", 0.8333, 0.5, 0.1689], ["Si", 0.0, 0.8333, 0.1689], ["Si", 0.0, 0.3333, 0.1689], ["C", 1.0, 0.5, 0.1829], ["C", 0.1667, 0.8333, 0.1829], ["C", 0.0, 0.0, 0.1829], ["C", 0.1667, 0.3333, 0.1829], ["C", 0.3333, 0.6667, 0.1829], ["C", 0.3333, 0.1667, 0.1829], ["C", 0.5, 0.5, 0.1829], ["C", 0.6667, 0.8333, 0.1829], ["C", 0.5, 1.0, 0.1829], ["C", 0.6667, 0.3333, 0.1829], ["C", 0.8333, 0.6667, 0.1829], ["C", 0.8333, 0.1667, 0.1829], ["Si", 1.0, 0.5, 0.2252], ["Si", 0.1667, 0.8333, 0.2252], ["Si", 0.0, 0.0, 0.2252], ["Si", 0.1667, 0.3333, 0.2252], ["Si", 0.3333, 0.6667, 0.2252], ["Si", 0.3333, 0.1667, 0.2252], ["Si", 0.5, 0.5, 0.2252], ["Si", 0.6667, 0.8333, 0.2252], ["Si", 0.5, 1.0, 0.2252], ["Si", 0.6667, 0.3333, 0.2252], ["Si", 0.8333, 0.6667, 0.2252], ["Si", 0.8333, 0.1667, 0.2252], ["C", 0.1667, 0.6667, 0.2393], ["C", 0.3333, 0.0, 0.2393], ["C", 0.1667, 0.1667, 0.2393], ["C", 0.3333, 0.5, 0.2393], ["C", 0.5, 0.8333, 0.2393], ["C", 0.5, 0.3333, 0.2393], ["C", 0.6667, 0.6667, 0.2393], ["C", 0.8333, 0.0, 0.2393], ["C", 0.6667, 0.1667, 0.2393], ["C", 0.8333, 0.5, 0.2393], ["C", 0.0, 0.8333, 0.2393], ["C", 0.0, 0.3333, 0.2393], ["H", 0.1667, 0.6667, 0.2633], ["H", 0.3333, 0.0, 0.2633], ["H", 0.1667, 0.1667, 0.2633], ["H", 0.3333, 0.5, 0.2633], ["H", 0.5, 0.8333, 0.2633], ["H", 0.5, 0.3333, 0.2633], ["H", 0.6667, 0.6667, 0.2633], ["H", 0.8333, 0.0, 0.2633], ["H", 0.6667, 0.1667, 0.2633], ["H", 0.8333, 0.5, 0.2633], ["H", 0.0, 0.8333, 0.2633], ["H", 0.0, 0.3333, 0.2633], ["O", 0.8451, 0.1665, 0.7484], ["O", 0.377, 0.188, 0.9036], ["O", 0.8374, 0.846, 0.689], ["Si", 0.5798, 0.4232, 0.6724], ["O", 0.9599, 0.1065, 0.6983], ["O", 0.9571, 0.0586, 0.8213], ["O", 0.3292, 0.189, 0.7501], ["O", 0.1667, 0.8317, 0.9629], ["O", 0.6754, 0.8552, 0.6492], ["O", 0.8704, 0.9287, 0.7481], ["Si", 0.2616, 0.6663, 0.8954], ["Si", 0.8374, 0.7013, 0.6812], ["O", 0.6853, 0.5649, 0.6914], ["O", 0.3628, 0.9206, 0.6965], ["Si", 0.4452, 0.3605, 0.8242], ["O", 0.0296, 0.6162, 0.8313], ["Er", 0.3751, 0.0181, 0.7399], ["Si", 0.3231, 0.9983, 0.6687], ["O", 0.3342, 0.1459, 0.6479], ["O", 0.4259, 0.9917, 0.799], ["O", 0.8605, 0.7722, 0.7936], ["O", 0.8099, 0.3975, 0.7234], ["Er", 0.5914, 0.9222, 0.9242], ["O", 0.0707, 0.2516, 0.9184], ["Si", 0.4571, 0.6693, 0.7479], ["Si", 0.3627, 0.0519, 0.8255], ["O", 0.2149, 0.5767, 0.8636], ["O", 0.2019, 0.7815, 0.8951], ["O", 0.9609, 0.684, 0.6977], ["Si", 0.6794, 0.6716, 0.9507], ["O", 0.9807, 0.4923, 0.9638], ["O", 0.3019, 0.7151, 0.8133], ["Si", 0.3375, 0.2466, 0.7172], ["O", 0.8535, 0.2984, 0.9202], ["O", 0.3461, 0.4208, 0.9122], ["Si", 0.8451, 0.0429, 0.7265], ["O", 0.3173, 0.5256, 0.7617], ["O", 0.1904, 0.9398, 0.8321], ["Si", 0.2338, 0.4089, 0.788], ["O", 0.8503, 0.6809, 0.6463], ["Er", 0.0449, 0.7899, 0.8659], ["O", 0.3463, 0.1884, 0.8131], ["Si", 0.1639, 0.5872, 0.8303], ["O", 0.8402, 0.022, 0.9166], ["Si", 0.9146, 0.9204, 0.9261], ["O", 0.9689, 0.9952, 0.6469], ["Si", 0.9081, 0.189, 0.9293], ["O", 0.8225, 0.3552, 0.7809], ["O", 0.2609, 0.0759, 0.6984], ["Si", 0.827, 0.9823, 0.6704], ["O", 0.0419, 0.9257, 0.9063], ["O", 0.4765, 0.1022, 0.8519], ["Er", 0.2716, 0.9936, 0.9279], ["O", 0.6214, 0.077, 0.8942], ["O", 0.8212, 0.6237, 0.8624], ["Si", 0.7431, 0.4951, 0.8864], ["O", 0.7608, 0.7626, 0.9208], ["O", 0.1828, 0.8699, 0.6499], ["O", 0.0232, 0.5011, 0.6522], ["O", 0.828, 0.1263, 0.6511], ["O", 0.8107, 0.66, 0.9664], ["Si", 0.4324, 0.3512, 0.8951], ["Er", 0.9051, 0.211, 0.8059], ["Si", 0.3402, 0.8246, 0.7858], ["O", 0.6001, 0.4751, 0.9041], ["O", 0.3634, 0.4383, 0.81], ["O", 0.5966, 0.1531, 0.745], ["O", 0.6079, 0.4307, 0.8134], ["O", 0.2007, 0.3823, 0.9647], ["O", 0.1205, 0.2458, 0.7789], ["O", 0.1709, 0.3503, 0.6492], ["Er", 0.1774, 0.5093, 0.6857], ["O", 0.4929, 0.9808, 0.9609], ["Er", 0.087, 0.0308, 0.7948], ["O", 0.8555, 0.6368, 0.7495], ["Er", 0.8259, 0.5475, 0.8047], ["O", 0.4699, 0.0015, 0.649], ["O", 0.7553, 0.1753, 0.8398], ["Si", 0.936, 0.5703, 0.7244], ["O", 0.5294, 0.5323, 0.9628], ["O", 0.654, 0.3539, 0.6509], ["O", 0.083, 0.5632, 0.7235], ["O", 0.7001, 0.3495, 0.9616], ["Er", 0.4983, 0.8383, 0.6807], ["Si", 0.6439, 0.1708, 0.8643], ["O", 0.8575, 0.1587, 0.9642], ["O", 0.4903, 0.3147, 0.6994], ["Si", 0.8461, 0.4224, 0.9402], ["Si", 0.7958, 0.7536, 0.7601], ["O", 0.491, 0.4734, 0.6497], ["O", 0.7084, 0.9731, 0.7025], ["O", 0.2185, 0.8315, 0.7661], ["O", 0.9725, 0.9707, 0.9608], ["O", 0.4303, 0.7475, 0.9029], ["O", 0.6556, 0.8068, 0.9652], ["O", 0.6996, 0.341, 0.8721], ["O", 0.6196, 0.6855, 0.7543], ["O", 0.1206, 0.4413, 0.8099], ["Si", 0.7611, 0.2719, 0.749], ["Si", 0.2081, 0.4047, 0.9285], ["O", 0.1841, 0.5392, 0.921], ["O", 0.4224, 0.3673, 0.8595], ["O", 0.3377, 0.6688, 0.6514], ["O", 0.8572, 0.5349, 0.9149], ["O", 0.4198, 0.6664, 0.7127], ["Er", 0.1506, 0.1668, 0.6705], ["O", 0.3181, 0.1481, 0.9627], ["O", 0.2491, 0.3235, 0.7064], ["O", 0.4569, 0.8097, 0.7639]]}, "definitions": "The barrier for holes is the channel's valence edge less the insulator's, and that for electrons is the insulator's conduction edge less the channel's. By our own rule, the glass's valence edge passes over one filled level for every 20 anions, which in oxides usually puts it 0.2 to 0.7 eV under the highest, and with nitrogen can put it further. Its conduction edge passes over up to as many empty levels that are spread over fewer than ten atoms.", "run_times": ["r²SCAN and HSE06 on the channel's crystal in our DFT code (8 atoms): 8 s on 16 vCPUs (Intel Xeon).", "melt, quench and vibrations of the glass with PET-MAD, 6 runs (114 atoms): 875 to 1,836 s each on 4 vCPUs (AMD EPYC, Intel Xeon).", "r²SCAN relaxation of the glass in our DFT code, 6 runs (114 atoms): 257 to 778 s each on 16 vCPUs (AMD EPYC, Intel Xeon).", "levels of the glass in our DFT code, once with HSE06 and twice with dielectric-dependent PBE0, 6 runs (114 atoms): 274 to 565 s each on 16 vCPUs (AMD EPYC).", "melt and quench of the insulator on the channel with PET-MAD, 10 runs (277 atoms): 993 to 1,587 s each on 16 vCPUs (AMD EPYC).", "r²SCAN relaxation of the stack in our DFT code, 10 runs (373 atoms): 217 to 837 s each on 16 vCPUs (AMD EPYC, Intel Xeon)."]}